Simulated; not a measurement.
{"formula": "Hg4TeSe2S", "space_group": "I-42m", "property": "shifts of the vibrations at Γ with pressure", "method": {"name": "harmonic modes at Γ, from force constants by displacements in r²SCAN+rVV10, in cells with 2% less and more volume, with the shape and atoms relaxed", "program": "The DFT code, with our own scripts for the modes and their slopes", "known_error": "In our only test on a metal, Sb, the slope was nearly twice the measured one, while in 14 insulators without moments, half of 62 measured slopes, all under 10 cm⁻¹ per GPa, were met within 0.4."}, "notes": ["A Grüneisen parameter is −d ln ν/d ln V, and a slope is that times the frequency over the bulk modulus, both at zero pressure and 0 K.", "Under 50 cm⁻¹ neither a Grüneisen parameter nor a slope counts as a value, since a small error in the forces can change them much.", "In our tests, two codes' Grüneisen parameters differed by up to 0.15 for lines above 170 cm⁻¹, and mostly by up to 0.4 for those from 90 to 150, and none under 90 was compared. For a line near 90 cm⁻¹ that pressure softens fast, they were −5.9 and −4.4.", "In our tests on 20 non-magnetic metals in r²SCAN, 1.5 times the k-points along each axis changed the highest line's Grüneisen parameter by 3% or less in 18, and by 10 and 14% in the other two.", "The k-points can move a metal's low modes far: in our tests a denser mesh raised one by half in one metal, and made a large imaginary one real in another.", "Wavevectors q are in the reciprocal axes of the conventional cell.", "The values leave out spin–orbit coupling."], "caution": "Some of these results are doubtful; see the notes after them.", "values": {"highest_mode_slope_cm-1_per_GPa": 9.3, "highest_mode_gruneisen_parameter": 2.0, "least_gruneisen_parameter_of_modes_from_50_cm-1": 1.2, "modes": [{"frequency_cm-1": 9, "symmetry": "E", "allowed_in": "Raman and infrared", "gruneisen_parameter": null, "slope_cm-1_per_GPa": null, "kinetic_energy_and_motion": "Hg 85%"}, {"frequency_cm-1": 20, "symmetry": "E", "allowed_in": "Raman and infrared", "gruneisen_parameter": null, "slope_cm-1_per_GPa": null, "kinetic_energy_and_motion": "Hg 90%"}, {"frequency_cm-1": 26, "symmetry": "B1", "allowed_in": "Raman", "gruneisen_parameter": null, "slope_cm-1_per_GPa": null, "kinetic_energy_and_motion": "Hg 88%"}, {"frequency_cm-1": 30, "symmetry": "B2", "allowed_in": "Raman and infrared", "gruneisen_parameter": null, "slope_cm-1_per_GPa": null, "kinetic_energy_and_motion": "Hg 86%"}, {"frequency_cm-1": 87, "symmetry": "A1", "allowed_in": "Raman", "gruneisen_parameter": 1.2, "slope_cm-1_per_GPa": 2.0, "kinetic_energy_and_motion": "Hg 100%"}, {"frequency_cm-1": 88, "symmetry": "A2", "allowed_in": "neither Raman nor infrared", "gruneisen_parameter": 1.5, "slope_cm-1_per_GPa": 2.5, "kinetic_energy_and_motion": "Hg 100%"}, {"frequency_cm-1": 97, "symmetry": "A1", "allowed_in": "Raman", "gruneisen_parameter": 1.5, "slope_cm-1_per_GPa": 2.7, "kinetic_energy_and_motion": "Hg 100%"}, {"frequency_cm-1": 115, "symmetry": "B2", "allowed_in": "Raman and infrared", "gruneisen_parameter": 2.3, "slope_cm-1_per_GPa": 5.0, "kinetic_energy_and_motion": "Te 47%, Hg 30%, Se 21%"}, {"frequency_cm-1": 116, "symmetry": "E", "allowed_in": "Raman and infrared", "gruneisen_parameter": 2.4, "slope_cm-1_per_GPa": 5.2, "kinetic_energy_and_motion": "Te 43%, Hg 29%, Se 26%"}, {"frequency_cm-1": 150, "symmetry": "E", "allowed_in": "Raman and infrared", "gruneisen_parameter": 1.9, "slope_cm-1_per_GPa": 5.6, "kinetic_energy_and_motion": "Se 52%, Te 33%; stretches Hg–Se"}, {"frequency_cm-1": 153, "symmetry": "B2", "allowed_in": "Raman and infrared", "gruneisen_parameter": 1.8, "slope_cm-1_per_GPa": 5.1, "kinetic_energy_and_motion": "Se 61%, Te 31%; stretches Hg–Se"}, {"frequency_cm-1": 168, "symmetry": "E", "allowed_in": "Raman and infrared", "gruneisen_parameter": 1.8, "slope_cm-1_per_GPa": 5.6, "kinetic_energy_and_motion": "Se 92%; stretches Hg–Se"}, {"frequency_cm-1": 169, "symmetry": "B1", "allowed_in": "Raman", "gruneisen_parameter": 1.9, "slope_cm-1_per_GPa": 6.1, "kinetic_energy_and_motion": "Se 88%; stretches Hg–Se"}, {"frequency_cm-1": 242, "symmetry": "E", "allowed_in": "Raman and infrared", "gruneisen_parameter": 1.78, "slope_cm-1_per_GPa": 8.2, "kinetic_energy_and_motion": "S 90%; stretches Hg–S"}, {"frequency_cm-1": 244, "symmetry": "B2", "allowed_in": "Raman and infrared", "gruneisen_parameter": 2.0, "slope_cm-1_per_GPa": 9.3, "kinetic_energy_and_motion": "S 92%; stretches Hg–S"}], "bulk_modulus_GPa": 53, "percent_change_of_axes_for_1_percent_of_volume": {"a": 0.33, "c": 0.33}}, "structure": {"cell": {"a": 6.181, "c": 12.323}, "sites": [["Hg", "8i", 0.2331, 0.2331, 0.374], ["Te", "2a", 0, 0, 0], ["Se", "4d", 0, 0.5, 0.25], ["S", "2b", 0, 0, 0.5]], "relaxed_in": "r²SCAN+rVV10", "starting_structure": "a calculated one from the Alexandria database"}, "ground_state": {"method": "r²SCAN+rVV10", "program": "dft", "energy_above_hull_meV_per_atom": 30, "magnetic_order": "none"}, "notes_on_the_results": {"notes": ["The line at 9 cm⁻¹ would turn imaginary within the range of volume, so its slope holds only close to the relaxed crystal.", "If it's really a metal, free electrons largely hide the infrared lines.", "The lowest frequency is too near zero to tell whether the crystal would distort, since for such a vibration a real one under 20 cm⁻¹ can't be told from an imaginary one.", "Its harmonic spectrum, by frozen waves, has a mode of 6i cm⁻¹ at the zone-boundary point q = (0, 0, 1), so the crystal may distort at 0 K, and all of this is for the undistorted structure.", "The remaining notes are on the crystal's structure and ground state.", "The ground state's bands, in r²SCAN+rVV10, touch or overlap only slightly, and that functional can close a real gap."]}, "run_times": {"this_property": ["r²SCAN+rVV10 relaxation in a fixed cell, 5 runs (8 atoms, 392 k-points): from 10 s (1 step) to 15 s (2 steps) on 16 vCPUs (AMD EPYC), summing to 63 s.", "r²SCAN+rVV10 finite-difference Γ-point phonons with their ground state, 3 runs (8 atoms, 392 k-points): 5.4 to 5.7 min each on 16 vCPUs (AMD EPYC), summing to 17 min.", "Together these used 4.7 vCPU-hours."]}}